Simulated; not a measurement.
{"formula": "EuPdF6", "space_group": "R-3", "property": "band gap", "method": {"name": "HSE06, without phonons or spin–orbit coupling", "program": "dft", "known_error": "In our one test on a magnet of a 4d or 5d metal HSE06's gap was about 2 eV wider than the measured one, and in 44 magnetic insulators of 3d metals it missed by 0.7 eV on average."}, "notes": ["The least direct gap is taken within one spin.", "HSE06's band edges were sought on its k-mesh, at points where the ground state's bands lie at or near their edges, and where its own levels pointed to a narrower gap. So a place that symmetry doesn't fix is usually taken from those bands, and is only rough.", "HSE06 with spin–orbit coupling isn't set up here for magnets.", "Spin–orbit coupling, which is left out, splits a partly filled f shell, and may change this gap markedly.", "Coordinates of k are in the reciprocal axes of the conventional cell.", "The remaining notes are on the crystal's structure and ground state.", "r²SCAN puts Eu's filled 4f levels too high, which narrows the gap of a compound of divalent Eu or closes it, and its volume can be 5% too small. It also binds trivalent Eu too weakly, by about 0.6 eV for each Eu atom beyond its usual error, in our test against measurement.", "r²SCAN can choose the wrong magnetic order, or give one to a crystal that really has none."], "caution": "The crystal's structure or ground state is in some doubt; see the notes after the results.", "values": {"band_gap_eV": 2.28, "gap_type": "indirect", "valence_top_at": "zone-boundary point k = (0.5, 0, 0.5)", "conduction_bottom_at": "near k = (0.65, −0.4, 0.55)", "least_direct_gap_eV": 2.34, "least_direct_gap_at": "zone-boundary point k = (0.5, 0, 0.5)", "band_gap_with_spin_orbit_eV": null}, "structure": {"cell": {"a": 5.346, "c": 15.156}, "sites": [["Eu", "3a", 0, 0, 0], ["Pd", "3b", 0, 0, 0.5], ["F", "18f", 0.0269, 0.372, 0.2452]], "relaxed_in": "r²SCAN", "starting_structure": "a calculated one, made by putting other elements into a structure from the Materials Project or the Crystallography Open Database and relaxing it with the learned potential PET-OMat"}, "ground_state": {"method": "r²SCAN", "program": "dft", "energy_above_hull_meV_per_atom": 90, "band_gap_eV": 0.29, "magnetic_order": "ferromagnetic"}, "notes_on_the_results": {"notes": ["Both edges belong to the majority spin.", "The remaining notes are on the crystal's structure and ground state.", "Its Eu has a moment of about 6 μB, which marks it as trivalent, or nearly so. The real trivalent ion has no moment in its ground state, since its orbital moment, which is left out here, cancels its spin. r²SCAN also puts its one empty majority-spin 4f level at or just above the Fermi level, which closes any real gap or makes it far too narrow.", "A distortion to a lower symmetry strains the crystal by up to 2.5% and shifts atoms by up to 0.07 Å, which is averaged out in the structure that is given."]}, "run_times": {"this_property": ["HSE06 single point with band energies (8 atoms, 60 k-points, bands at 8 k-points, spin-polarised): 58 s on 16 vCPUs (Intel Xeon)."]}}